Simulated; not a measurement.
{"material": "amorphous Al₃₉Si₃₅Ba₂₆ oxide", "nominal_atomic_percent": {"Al": 15.32, "Ba": 10.22, "O": 60.71, "Si": 13.75}, "how_its_cells_were_made": "The learned potential PET-MAD-S 1.6 cooled 6 melts of about 102 atoms (starting temperature 3900 to 4500 K) at 85 to 98 K/ps, with its pressure corrected to DFT's, to 45% of their starting temperature, and then to 300 K in a few ps. VASP, in r²SCAN+rVV10 without spin, then relaxed each glass's atoms and volume at 0 K. Springs kept the hot anions from pairing. So fast a quench leaves more disorder than a real glass has, and the composition may really crystallise or unmix.", "cell": "Number 2 of 6. One cell's values scatter about the glass's.", "atoms_in_the_cell": {"Al": 16, "Ba": 11, "O": 63, "Si": 14}, "structure": {"method": "A learned potential's quench, last relaxed in r²SCAN+rVV10 by our DFT code.", "cubic_cell_side_angstrom": 11.601, "positions_angstrom": {"Al": [[1.77, 5.47, 11.56], [10.35, 10.42, 1.19], [9.37, 9.03, 5.58], [11.59, 0.6, 10.45], [3.34, 5.06, 6.68], [9.56, 4.86, 1.38], [11.24, 6.97, 7.16], [5.73, 10.76, 1.27], [7.68, 2.1, 4.26], [8.1, 10.66, 3.63], [8.95, 10.78, 9.97], [2.11, 0.95, 5.67], [4.01, 9.25, 9.25], [11.21, 11.29, 4.08], [10.62, 2.74, 3.56], [2.95, 0.48, 8.93]], "Ba": [[9.46, 1.0, 6.84], [2.63, 5.0, 3.52], [7.0, 4.6, 8.53], [1.91, 1.02, 1.65], [0.44, 10.22, 7.37], [8.34, 1.62, 0.66], [6.25, 7.96, 6.48], [5.37, 0.65, 6.38], [6.8, 7.58, 11.2], [0.86, 8.72, 10.49], [9.28, 5.57, 4.69]], "O": [[0.68, 6.73, 0.49], [0.83, 10.28, 3.2], [7.89, 5.19, 1.85], [9.25, 2.72, 4.68], [10.19, 10.51, 5.35], [9.07, 10.93, 0.1], [1.66, 4.8, 6.31], [3.59, 8.76, 10.87], [7.9, 6.94, 8.59], [0.86, 7.61, 2.97], [5.05, 9.88, 5.43], [1.61, 0.95, 9.93], [5.89, 4.85, 3.58], [5.68, 4.24, 0.98], [5.68, 9.79, 9.32], [10.75, 8.68, 1.16], [3.14, 9.0, 3.68], [1.99, 2.57, 5.08], [8.05, 9.05, 4.44], [3.92, 3.85, 10.72], [6.22, 11.5, 11.36], [7.71, 0.43, 4.76], [0.8, 4.02, 0.08], [2.5, 5.97, 10.05], [6.94, 11.1, 2.39], [8.67, 9.07, 9.86], [1.29, 7.53, 7.43], [9.76, 4.54, 11.28], [6.52, 2.86, 5.36], [0.0, 4.03, 4.39], [10.47, 7.66, 5.73], [3.93, 10.97, 1.08], [3.52, 2.96, 1.79], [5.3, 6.01, 10.06], [2.86, 0.93, 7.24], [8.63, 9.1, 7.21], [7.13, 2.74, 2.69], [6.74, 5.41, 6.01], [11.43, 1.27, 3.28], [11.48, 2.93, 6.87], [5.28, 8.97, 1.22], [2.56, 9.29, 6.1], [4.81, 0.64, 9.15], [10.73, 2.08, 10.92], [10.34, 6.22, 2.2], [3.9, 8.03, 8.04], [7.56, 0.09, 9.19], [9.16, 3.29, 8.05], [3.2, 11.54, 4.69], [10.49, 11.35, 9.28], [3.19, 5.39, 1.05], [10.58, 5.36, 7.09], [4.03, 4.73, 8.21], [2.69, 10.32, 8.91], [9.98, 3.38, 2.11], [3.43, 6.7, 5.96], [11.41, 4.09, 9.27], [4.32, 4.22, 5.52], [0.55, 0.27, 5.59], [2.29, 8.97, 1.34], [9.74, 10.88, 2.81], [10.53, 7.82, 8.54], [0.11, 11.13, 0.28]], "Si": [[4.06, 4.02, 0.74], [3.54, 9.97, 4.94], [1.72, 9.02, 2.87], [6.04, 11.34, 9.76], [11.08, 3.67, 10.81], [5.88, 4.35, 5.16], [0.86, 3.55, 5.7], [3.76, 9.37, 0.74], [3.92, 5.23, 9.76], [11.4, 7.32, 1.72], [8.93, 8.17, 8.54], [6.65, 4.24, 2.27], [2.78, 7.86, 6.89], [10.61, 3.94, 7.88]]}}, "density": {"method": "The volume that VASP's r²SCAN+rVV10 gave after the learned potential's quench.", "known_error": "It was 4% from the measured density (root mean square) in 45 oxide glasses and dense films.", "g_per_cm3": 3.56}, "thermal_conductivity": {"method": "Calculated by the harmonic theory of Allen and Feldman, in r²SCAN+rVV10 without spin, by our plane-wave PAW DFT code. That relaxed the cell's atoms again at its volume, to 0.003 eV/Å, and found its force constants by perturbation theory, at 500 eV and Γ. They were interpolated to 4×4×4 wavevectors, with the long-ranged forces of the Born charges. A mode's diffusivity sums its couplings to the others by the heat flux, and we gave that sum's delta function a Gaussian's standard deviation of 1.3 meV, which is four spacings of the lower half of the modes. The modes have Bose–Einstein statistics, and the structure is frozen at every temperature. Anharmonicity, the long free paths of sound waves, any electrons' heat and a film's interfaces are left out.", "known_error": "It usually reads low, and it failed its check on films. For about 55 bulk oxide glasses at room temperature, it gave a median 0.8 of the measured value, and 0.65 to 1.1 for eight in ten. About a quarter of those were measured as diffusivities, which we multiplied by our own heat capacities. For 19 oxide and nitride films the median was 0.8 too, but that range was 0.5 to 1.6, and it predicted the changes between one laboratory's films no better than assuming none. In–Zn and In–Ga–Zn oxides read 0.45 to 0.75, and no oxide of Hf or Zr could be checked. Other temperatures are nearly unchecked, and the cold values can be much lower still, as Si₃N₄'s was at 100 K.", "at_300_k_w_per_m_k": 0.688, "along_x_y_and_z_at_300_k_w_per_m_k": [0.721, 0.593, 0.75], "by_temperature_w_per_m_k": {"100 K": 0.35, "150 K": 0.481, "200 K": 0.573, "250 K": 0.639, "300 K": 0.688, "400 K": 0.753, "500 K": 0.792, "600 K": 0.817}}, "dielectric_response": {"method": "Perturbation theory in r²SCAN+rVV10 by our DFT code, on a shifted 2×2×2 mesh, with the ions' part from the harmonic modes at Γ. One soft mode can dominate that part in a cell.", "known_error": "These weren't themselves checked against measurements. In 356 oxide cells both constants were a median 2% above those of a method in VASP, whose static constant erred by about 25% against measured oxides. That one was 1.6 to 1.8 times too high for five of nine films with much La or Zr, and only 0.4 to 0.6 of the four highest measured constants, those of Nb₂O₅, SrTa₂O₆, LaLuO₃ and a bismuth borate.", "electronic_dielectric_constant": 2.64, "static_dielectric_constant": 8.36, "mean_born_charges_e": {"Al": 2.56, "Ba": 2.61, "O": -1.78, "Si": 3.04}}, "run_times": ["r²SCAN+rVV10 relaxation, perturbation theory with a field and Allen–Feldman sums in our DFT code (104 atoms): 585 s on 16 vCPUs (AMD EPYC)."]}